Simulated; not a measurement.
{"formula": "SrPd4P6", "space_group": "C2/c", "property": "refractive index and optical absorption", "method": {"name": "r²SCAN by independent particles, moved to HSE06's gap, without excitons, local fields, phonons or spin–orbit coupling", "program": "dft", "known_error": "In our tests on 54 crystals with direct gaps over 1.2 eV, it missed the refractive index measured below the gap by 3% on average, while Abbe numbers were about a quarter too high, and absorption near the edge was often only half the measured."}, "notes": ["The onsets share the error of HSE06's gap. In our tests on nine compounds of Pd, Pt or Ir without moments, none an oxide, fluoride or chloride, HSE06 missed the measured gap by 0.3 eV on average, either way.", "Coordinates of k are in the reciprocal axes of the conventional cell."], "caution": "The crystal's structure or ground state is in some doubt; see the notes after the results.", "values": {"refractive_index_at_long_wavelengths": 4.81, "electronic_permittivity": 23.1, "refractive_index_at_589_nm": 4.69, "refractive_index_at_589_nm_by_polarisation": {"at 41° from c": 4.32, "at 41° from a": 4.65, "along b": 5.06}, "birefringence_at_long_wavelengths": 0.213, "birefringence_at_589_nm": 0.738, "abbe_number": null, "onset_of_direct_absorption_at_1_per_μm_eV": 0.51, "onset_above_band_gap_eV": 0.17, "onset_of_direct_absorption_at_10_per_μm_eV": 1.05, "direct_absorption_at_589_nm_per_μm": 41, "efficiency_of_an_ideal_solar_cell_0.5_μm_thick_by_direct_absorption_percent": 6.2}, "structure": {"cell": {"a": 8.32, "b": 8.039, "c": 11.446, "beta": 90.55}, "sites": [["Sr", "4e", 0, 0.1268, 0.25], ["Pd", "4a", 0, 0, 0], ["Pd", "4b", 0, 0.5, 0], ["Pd", "8f", 0.2047, 0.1988, 0.7504], ["P", "8f", 0.1099, 0.475, 0.6954], ["P", "8f", 0.137, 0.2456, 0.9513], ["P", "8f", 0.2497, 0.1345, 0.5517]], "relaxed_in": "r²SCAN", "starting_structure": "a guess, made by putting other elements into another crystal's structure, and relaxing or resizing it with learned potentials"}, "ground_state": {"method": "r²SCAN", "program": "dft", "energy_above_hull_meV_per_atom": 18, "magnetic_order": "none"}, "notes_on_the_results": {"notes": ["Every transition is moved up by 0.17 eV, which makes the least direct gap 0.49 eV, as in HSE06. The band gap in HSE06 is 0.33 eV, and without phonons nothing is absorbed between the two.", "The transition across r²SCAN's least direct gap, at a point near k = (0.62, 0, −0.07), is weak: its Kane energy 2|p|²/m is 0.79 eV, as a mean over polarisations. The first transition at that point whose mean Kane energy is 1 eV or more lies 2.09 eV higher.", "Some polarisation reaches 1 per μm at 0.49 eV, and at 0.69 eV all of them do, a spread of 0.21 eV. The first polarisation lies at 39° from c and the last at 21° from a, 73° apart.", "Up to 7 eV, the mean ε₂, smoothed by 0.1 eV, has a peak of 25 at 2.5 eV.", "Light of 589 nm lies above the direct gap, so the index there is the real part of a complex one, which we haven't tested and which can change fast with the wavelength. The mean index doesn't rise from 656 nm to 486, where it is 4.76 and 4.22, so it has no Abbe number.", "Sunlight (AM1.5G) offers 68.3 mA/cm² above the band gap of 0.33 eV, of which a film 500 nm thick on a mirror, with no reflection at its front, absorbs 65.4 by direct transitions. With only the radiative loss of a perfect absorber with that gap, a film's efficiency would be 6.2%.", "The remaining notes are on the crystal's structure and ground state.", "In r²SCAN, a gap as narrow as this crystal's is often half the real one, or less."]}, "run_times": {"this_property": ["HSE06 single point with band energies, 3 runs (22 atoms, 48 k-points): from 50 s (bands at 11 k-points) to 78 s (bands at 7 k-points) on 16 vCPUs, summing to 3.4 min.", "r²SCAN single point with independent-particle optics (22 atoms, 96 k-points, 48-point k-mesh for the optics, 239 bands, k·p interpolation between the k-points): 57 s on 16 vCPUs (AMD EPYC).", "r²SCAN single point with independent-particle optics (22 atoms, 96 k-points, 1 k-point for the optics, 77 empty bands): 30 s on 16 vCPUs (Intel Xeon).", "Together these used 77 vCPU-minutes."]}}